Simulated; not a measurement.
{"formula": "Cs2SnNb6Cl18", "space_group": "R-3", "property": "Mössbauer parameters", "of": {"nucleus": "119Sn"}, "method": {"name": "r²SCAN+rVV10", "program": "dft", "known_error": "In our tests its isomer shifts missed 27 measured ones by 0.12 mm/s on average, and its splittings were typically a quarter off, and too large for tin(II)."}, "notes": ["The parameters are for atoms at rest. Velocities are for the γ ray of 23.87 keV. The splitting has the sign of eQVzz, for the excited level's tabulated quadrupole moment Q of −132 mb (Stone, IAEA, INDC(NDS)-0833, 2021).", "The isomer shift is against CaSnO₃ or SnO₂, from the density at the nucleus by a straight line that is fitted to the measured shifts of 27 sites. How well it ranks similar crystals hasn't been tested.", "Spin–orbit coupling is left out, which can move the gradients at and beside Sn. In our tests it moved some heavy elements' by next to nothing, and Bi's in Bi₂Se₃ by over half.", "The remaining notes are on the crystal's structure and ground state.", "The gap of a halide in r²SCAN+rVV10 is typically 25 to 35% too narrow, by our tests."], "values": {"sites": {"Sn": {"isomer_shift_mm_per_s": 4.32, "quadrupole_splitting_mm_per_s": 0.05, "Vzz_1e21_V_per_m2": -0.63, "asymmetry": 0, "Vzz_axis": "along c"}}}, "structure": {"cell": {"a": 9.415, "c": 26.089}, "sites": [["Cs", "6c", 0, 0, 0.2771], ["Sn", "3a", 0, 0, 0], ["Nb", "18f", 0.0363, 0.1946, 0.5455], ["Cl", "18f", 0.0286, 0.2578, 0.9371], ["Cl", "18f", 0.0425, 0.2301, 0.3921], ["Cl", "18f", 0.0599, 0.2515, 0.1661]], "relaxed_in": "r²SCAN+rVV10", "starting_structure": "a guess, made by putting other elements into another crystal's structure, and relaxing or resizing it with learned potentials"}, "ground_state": {"method": "r²SCAN+rVV10", "program": "dft", "energy_above_hull_meV_per_atom": 0, "magnetic_order": "none"}, "notes_on_the_results": {"notes": ["By Löwdin's projections, Sn's valence shell holds 1.94 s and 1.29 p electrons, of which the p orbital along the axis of Vzz holds 0.44 electrons, and the two across it 0.43 each on average. These counts move charge from anions to cations, so they compare only between sites with like neighbours, and to about 0.03 electron. In our tests an imbalance of under 0.2 electron followed the gradient poorly. In a few test crystals an s electron was worth about +3.6 mm/s of shift, and a p electron −0.4."]}, "run_times": {"this_property": ["r²SCAN+rVV10 single point with electric field gradients (27 atoms, 4×4×4 k-mesh): 28 s on 16 vCPUs (Intel Xeon).", "r²SCAN+rVV10 single point (27 atoms, 4×4×4 k-mesh): 29 s on 16 vCPUs (Intel Xeon).", "Together these used 15 vCPU-minutes."]}}